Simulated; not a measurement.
{"what": "Modifying a surface, as before an etch: added O, on bare HfN(100)", "coverage": "24 O atoms in the cell, which is 29.4 per nm², or 3 for each (1×1) cell of the unreconstructed face", "series": "The coverage changes, through 1, 2, 4, 6, 8, 12, 16 and 24 in the cell.", "method": "Plane-wave PAW DFT in our DFT code, with a smooth cutoff centred on 570 eV, a shifted 4×4 mesh, a dipole correction, and Gaussian smearing of 0.2 eV, extrapolated to zero. Slabs and gases were relaxed in r²SCAN+rVV10. RPBE and rev-vdW-DF2 are single points on the r²SCAN+rVV10 structures and lattice, and of those only rev-vdW-DF2 has dispersion. The cell keeps the untreated lattice, so a modified layer can be strained. Energies have no zero-point, thermal or spin–orbit terms, and none is a barrier. Each slab's energy had a search for lower electronic states, spin-polarised ones included. Each gas is the lowest of a few shapes, in each functional's own lowest spin, which needn't be the measured ground state.", "starting_surface": "Hf₃₂N₃₂, over 81.5 Å². The slab was cut from the bulk crystal, with 4 atomic layers. The lowest 2 are held at the bulk's places.", "search": "Basin hopping with short anneals, on the learned potentials PET-MAD-XS and PET-MAD-S (1.6), which have no spin, tried 16,379 structures, with the added atoms on the surface, in its bonds and beneath it. From the lowest, 200 more were tried on another learned potential. In at least one round the lowest there didn't count, as part of its layer had come off or stood too high. The lowest structures on like materials and at a neighbouring coverage (after a further search) were also tried here, first on a learned potential. The surface's own atoms could move, but none was added or lost. A structure didn't count if a molecule had come off, if two like added atoms had bonded, if one lay among the held atoms, or if it stood over 6 Å above the starting top. DFT calculated 19 of them and relaxed 8, with PET-MAD-S choosing the optimiser's steps. DFT ranked them without spin, apart from the few that had a search for lower states, and then tried 15 of the others again with spin. The lowest in this cell needn't be the real surface's form, nor one that it can reach.", "known_errors": "This surface's values haven't been checked against measurements. On elemental metals, r²SCAN+rVV10 overbound 14 measured adatoms by a mean 12% of their bonds (0.41 eV), and RPBE erred by 5%. Against nine measured enthalpies of reactions among main-group gases, the bare electronic energies were off by a mean 2% (0.16 eV) in r²SCAN+rVV10, 8% in RPBE, 5% in rev-vdW-DF2 and 2% in HSE06. Against four of tungsten's fluorides, which also lack spin–orbit coupling, r²SCAN+rVV10 overbound by a mean 7% (0.9 eV). Removal energies haven't been checked against measurements, and aren't etch rates. They can jump by several eV between coverages, with how well the hole heals. Of about 1,600 whose remaining atoms another calculation also reached, a fifth were over 10% lower with the rest in its lowest known form. RPBE's removal energies can be far below the others'. In one test each on Si, TiN and HfO₂, relaxing the slabs in RPBE at its own volume raised them by 1, 5 and 19% (up to 0.65 eV), which closed under a fifth of that difference. A second search, twice as hard and from another seed, ended over 0.05 eV a cell above or below the first in 3 of 78 plain overlayers, and in 33 of 76 rebuilt layers. Those 33 differed by a median 3% of the mean reaction energy (0.04 eV), and four by over 10%. On the same structures and one k-point, VASP differed from our DFT code by a mean 0.7% in both 173 reaction energies (0.01 eV) and 100 removal energies (0.03 eV). Lower structures can still have been missed. A rebuilt layer's shift of levels depends on the structure that its search ended in, which all the methods share. In 76 such layers a second search moved it by a mean 22% (0.24 eV) in r²SCAN+rVV10, and by up to 2 eV, with a change of sign. It moved 78 plain overlayers' shifts by a mean 4%, and seven of those by 0.05 to 0.5 eV.", "doubts": ["Some of these results are doubtful; see the notes after them."], "lowest_structure_in_r²SCAN+rVV10": "Back bonds broken in the cell: 62. Added atoms that lie beneath a neighbour: 13. Atoms other than H, N, O, S and halogens that lie over 1.2 Å from the starting places that they best match: 11 Hf (up to 7.3 Å; 8 lifted by over 1.5 Å, and at most 7.3). With so many moved, another matching of the atoms could give far fewer broken and new bonds. New bonds among the surface's own atoms: 4 N–N. Formed, and still on the surface: 4 N₂.", "reaction_energies_eV (negative is downhill)": [{"reaction": "1/2 O₂(g) → O(surface)", "mean_from_the_starting_surface": {"r²SCAN+rVV10": -3.53, "RPBE": -3.07, "rev-vdW-DF2": -3.32}, "methods_on_its_sign": "they agree", "mean_from_16_to_24_in_the_cell": {"r²SCAN+rVV10": -2.52, "RPBE": -2.54, "rev-vdW-DF2": -2.53}}, {"reaction": "O(g) → O(surface)", "mean_from_the_starting_surface": {"r²SCAN+rVV10": -6.36, "RPBE": -5.97, "rev-vdW-DF2": -6.4}, "methods_on_its_sign": "they agree"}, {"reaction": "H₂O(g) → O(surface) + H₂(g)", "mean_from_the_starting_surface": {"r²SCAN+rVV10": -1.04, "RPBE": -0.71, "rev-vdW-DF2": -0.89}, "methods_on_its_sign": "they agree"}], "taking_off_an_atom": {"about": "The energy to take one atom of the surface into the gas, alone or with ligands from within 5 Å. PET-MAD-S ranked up to 12 unlike atoms that have enough within that reach, mostly with only their own and the nearest others, and DFT relaxed what the easiest of those left behind. That had no further search, so each value is an upper bound on its reaction's energy in this cell. A lone atom was taken from a modified site. Bonds and moves are net changes, since a like atom can drop into the hole. Only these products were tried.", "from_this_surface": [{"leaves_as": "Hf(g)", "its_unpaired_electrons_in_r²SCAN+rVV10": 2, "energy_eV": {"r²SCAN+rVV10": 19.66, "RPBE": 17.48, "rev-vdW-DF2": 18.61}, "methods_on_the_sign": "they agree", "bonds_cut": {"Hf–O": 5}, "net_bonds_gained_by_the_rest": {"O–O": 2, "Hf–O": -1}, "atoms_tried": 8, "largest_move_of_the_rest_Å": 1.59}, {"leaves_as": "HfO₂(g)", "its_unpaired_electrons_in_r²SCAN+rVV10": 0, "energy_eV": {"r²SCAN+rVV10": 10.64, "RPBE": 8.59, "rev-vdW-DF2": 9.75}, "methods_on_the_sign": "they agree", "bonds_cut": {"Hf–O": 5}, "its_ligands": "It had 2 of its 2 ligands already.", "atoms_tried": 8, "largest_move_of_the_rest_Å": 0.95}, {"leaves_as": "NO(g)", "its_unpaired_electrons_in_r²SCAN+rVV10": 1, "energy_eV": {"r²SCAN+rVV10": 6.15, "RPBE": 4.46, "rev-vdW-DF2": 5.86}, "methods_on_the_sign": "they agree", "bonds_cut": {"Hf–O": 3, "N–N": 1}, "net_bonds_gained_by_the_rest": {"Hf–N": 2, "Hf–O": -1}, "its_ligands": "It had none of its 1 ligand, and took 1 from other atoms.", "atoms_tried": 5, "largest_move_of_the_rest_Å": 2.65, "doubts": ["Some of these results are doubtful; see the notes after them."], "notes_on_the_results": {"doubts": ["In r²SCAN+rVV10 the program warned of: density in vacuum.", "In RPBE the program warned of: density in vacuum.", "In rev-vdW-DF2 the program warned of: density in vacuum."]}}], "from_the_starting_surface": [{"leaves_as": "Hf(g)", "its_unpaired_electrons_in_r²SCAN+rVV10": 2, "energy_eV": {"r²SCAN+rVV10": 8.68, "RPBE": 7.59, "rev-vdW-DF2": 8.72}, "methods_on_the_sign": "they agree", "bonds_cut": {"Hf–N": 5}, "atoms_tried": 1, "largest_move_of_the_rest_Å": 0.16}]}, "the_modified_layer": {"about": "All in r²SCAN+rVV10, as means over each group. For the surface's own atoms, two numbers are the values before and after the modification. Bonds are judged by distance. A back bond joins two of the starting surface's atoms, other than H and terminal groups, and counts as broken once it's 25% longer, its N is within 1.2 Å of another, or another atom has gone into it. ICOHP (more negative for a stronger covalent bond, and not a bond energy) and the bond order ICOBI come from our DFT code's own, still provisional projection, and compare only between bonds of the same elements. Bader's charges are left out where their basins are in doubt. Löwdin's depend on the projection, and show only trends.", "added_atoms": [{"atoms": "7 O, bonded to 2 Hf, with at least one of those over 0.6 Å above it", "height_over_those_Å": 0.08, "Bader_charge_e": -1.25, "Löwdin_charge_e": -0.66, "O–Hf": {"length_Å": 1.976, "range_Å": [1.89, 2.11], "ICOHP_eV": -6.99, "ICOBI": 0.92}}, {"atoms": "7 O, bonded to 2 Hf", "height_over_those_Å": 0.73, "Bader_charge_e": -1.26, "Löwdin_charge_e": -0.66, "O–Hf": {"length_Å": 1.963, "range_Å": [1.89, 2.08], "ICOHP_eV": -7.08, "ICOBI": 0.93}}, {"atoms": "6 O, bonded to 3 Hf, with at least one of those over 0.6 Å above it", "height_over_those_Å": -0.31, "Bader_charge_e": -1.33, "Löwdin_charge_e": -0.72, "O–Hf": {"length_Å": 2.126, "range_Å": [1.94, 2.38], "ICOHP_eV": -4.77, "ICOBI": 0.59}}, {"atoms": "4 O, bonded to 3 Hf", "height_over_those_Å": 0.52, "Bader_charge_e": -1.34, "Löwdin_charge_e": -0.72, "O–Hf": {"length_Å": 2.146, "range_Å": [1.96, 2.54], "ICOHP_eV": -4.76, "ICOBI": 0.6}}], "lowest_and_highest_added_atom_over_the_starting_top_Å": [-0.86, 5.7], "mean_distance_to_the_nearest_like_added_atom_Å": {"O": 2.69}, "the_surface's_atoms": [{"atoms": "3 Hf, bonded to 1 O of the added atoms", "rise_Å": 0.29, "Bader_charge_e": [1.95, 2.45], "change_of_Löwdin_charge_e": 0.46, "back_bonds_an_atom": {"before": 6.0, "kept": 5.0, "broken": 1.0}, "kept_back_bonds": {"to": "N", "length_Å": [2.257, 2.263], "ICOHP_eV": [-3.53, -3.88], "ICOBI": [0.435, 0.49]}}, {"atoms": "3 Hf, bonded to 2 O of the added atoms", "rise_Å": 0.72, "Bader_charge_e": [1.95, 2.52], "change_of_Löwdin_charge_e": 0.59, "back_bonds_an_atom": {"before": 6.0, "kept": 3.0, "broken": 3.0}, "kept_back_bonds": {"to": "N", "length_Å": [2.258, 2.229], "ICOHP_eV": [-3.52, -4.37], "ICOBI": [0.434, 0.57]}}, {"atoms": "1 Hf, bonded to 3 O of the added atoms", "rise_Å": 1.3, "Bader_charge_e": [1.94, 2.6], "change_of_Löwdin_charge_e": 0.69, "back_bonds_an_atom": {"before": 6.0, "kept": 2.0, "broken": 4.0}, "kept_back_bonds": {"to": "N", "length_Å": [2.257, 2.235], "ICOHP_eV": [-3.53, -4.28], "ICOBI": [0.434, 0.57]}}, {"atoms": "1 Hf, bonded to 5 O of the added atoms", "rise_Å": 0.54, "Bader_charge_e": [2.04, 2.69], "change_of_Löwdin_charge_e": 0.61, "back_bonds_an_atom": {"before": 5.0, "kept": 0.0, "broken": 5.0}}, {"atoms": "7 lifted Hf, bonded to 5 O of the added atoms", "rise_Å": 3.99, "Bader_charge_e": [2.03, 2.66], "change_of_Löwdin_charge_e": 0.63, "back_bonds_an_atom": {"before": 5.1, "kept": 0.0, "broken": 5.1}}, {"atoms": "1 lifted Hf, bonded to 6 O of the added atoms", "rise_Å": 4.18, "Bader_charge_e": [2.04, 2.68], "change_of_Löwdin_charge_e": 0.62, "back_bonds_an_atom": {"before": 5.0, "kept": 0.0, "broken": 5.0}}], "broken_back_bonds_in_the_cell": 62}, "levels_eV": {"work_function_before_and_after": {"r²SCAN+rVV10": [2.45, 6.32], "RPBE": [2.22, 5.93], "rev-vdW-DF2": [2.84, 6.32]}, "its_change": {"r²SCAN+rVV10": 3.86, "RPBE": 3.72, "rev-vdW-DF2": 3.48}}, "other_structures": {"others_that_r²SCAN+rVV10_relaxed_to_within_0.01_to_0.2_eV_a_cell": 0, "some_with_other_sites_or_bonds (which needn't be the next lowest)": [{"r²SCAN+rVV10_energy_above_this_one_eV_a_cell": 0.22, "added_atoms": "7 O bonded to 3 Hf, with at least one of those over 0.6 Å above it; 6 O bonded to 3 Hf; 5 O bonded to 2 Hf; 5 O bonded to 2 Hf, with at least one of those over 0.6 Å above it; 1 O bonded to 4 Hf, with at least one of those over 0.6 Å above it. Broken bonds of the surface's own: 62. New ones: 4."}]}, "structure": {"about": "Relaxed in r²SCAN+rVV10, in Cartesian Å, and without its 32 deepest atoms.", "cell": [[9.03, 0.0, 0.0], [0.0, 9.03, 0.0], [0.0, 0.0, 26.0]], "added": ["O 1.04 0.00 14.55", "O 4.42 0.28 14.03", "O 0.22 4.69 13.94", "O 7.39 7.56 13.55", "O 3.04 3.04 13.53", "O 6.26 4.82 13.21", "O 0.69 1.81 12.80", "O 4.38 6.67 12.53", "O 2.25 8.90 12.21", "O 0.55 7.01 12.14", "O 7.11 0.56 11.96", "O 2.59 4.99 11.84", "O 5.16 2.81 11.53", "O 8.81 4.48 11.25", "O 4.77 8.87 11.02", "O 2.78 7.19 9.60", "O 6.83 0.35 8.79", "O 4.86 2.18 8.74", "O 9.02 2.57 8.66", "O 0.07 6.47 8.63", "O 1.96 4.47 8.62", "O 7.11 4.58 8.55", "O 2.43 0.56 8.07", "O 5.13 7.13 7.98"], "others": ["Hf 2.57 0.98 13.78", "Hf 7.98 5.71 12.89", "Hf 8.99 8.86 12.87", "Hf 5.56 8.33 12.81", "Hf 1.21 3.69 12.62", "Hf 4.48 4.28 12.58", "Hf 2.61 7.05 11.52", "N 7.00 6.66 10.91", "N 2.07 2.55 10.60", "N 0.21 0.05 10.51", "Hf 5.85 1.29 10.38", "N 4.66 4.89 10.36", "N 2.79 1.77 10.33", "N 6.92 6.96 9.86", "N 0.24 0.09 9.42", "N 4.62 4.86 9.27", "Hf 9.00 4.48 9.23", "Hf 3.29 7.84 7.82", "Hf 0.85 1.42 7.38", "Hf 5.92 5.45 7.35", "Hf 6.61 8.93 6.96", "Hf 4.47 2.15 6.89", "Hf 2.26 4.55 6.76", "Hf 0.07 6.78 6.76", "N 2.23 6.73 6.35", "N 8.83 8.95 6.33", "N 4.44 4.35 6.32", "N 4.54 0.08 6.29", "N 2.29 2.48 6.25", "N 7.02 6.82 6.24", "N 0.21 4.72 6.23", "N 6.50 1.95 6.21"]}, "notes_on_the_results": {"doubts": ["In r²SCAN+rVV10 the program warned of: density in vacuum.", "In RPBE the program warned of: density in vacuum.", "In rev-vdW-DF2 the program warned of: density in vacuum.", "In r²SCAN+rVV10 the work function of the slab's held back has moved by -0.88 eV (28%), so the slab is thin for this layer."]}, "run_times": ["r²SCAN+rVV10 relaxation of the starting surface in our DFT code, with other functionals' single points (64 atoms): 7,246 s on 16 vCPUs (Intel Xeon).", "r²SCAN+rVV10 relaxations of a gas in our DFT code, with other functionals' single points, 7 runs (1 to 3 atoms): 29 to 1,340 s each on 8 vCPUs (AMD EPYC, AMD EPYC 9755, Intel Xeon).", "relaxations with the treatment undone, on the learned potential PET-MAD-S (1.6): 24 s on 32 vCPUs (AMD EPYC 9755).", "r²SCAN+rVV10 relaxations of the surfaces that products leave behind, in our DFT code, with other functionals' single points, 2 runs (63 to 87 atoms): 1,274 to 6,208 s each on 32 vCPUs (AMD EPYC, AMD EPYC 9755).", "basin hopping on the learned potentials PET-MAD-XS and PET-MAD-S (1.6), 3 runs (88 atoms): 1,574 to 2,695 s each on 16 vCPUs (AMD EPYC, Intel Xeon).", "random changes to structures, with no calculation: 10 s on 4 vCPUs (Intel Xeon).", "relaxations with a learned potential, and not DFT, 3 runs (88 atoms): 1 to 26 s each on one shared H100.", "r²SCAN+rVV10 relaxations of a coverage's candidates in our DFT code, with other functionals' single points, 2 runs (88 atoms): 2,941 to 6,998 s each on 32 vCPUs (AMD EPYC, Intel Xeon 6975P-C)."]}